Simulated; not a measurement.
{"formula": "Hg0.255Mg0.745S", "space_group": "F-43m", "property": "random alloy", "of": {"alloy": "Hg1-xMgxS", "x": 0.745}, "method": {"name": "r²SCAN+rVV10 on a special quasirandom cell of 110 atoms, at 0 K and without the entropy of mixing; the gap is HSE06's without spin–orbit coupling, self-consistent on one k-point, plus what a dense mesh adds in the end members, and with degenerate band edges averaged", "program": "The DFT code, and icet 4.0 for the arrangement", "known_error": "In our tests on 14 alloys of tetrahedral semiconductors, the gap (with spin–orbit coupling, where that was calculated) was on average 0.2 eV narrower than the measured one (mostly at low temperature); and six alloys' interaction parameters lay on average 0.03 eV from those fitted to phase diagrams, usually above."}, "notes": ["The distances are means over each shared site's 4 nearest atoms.", "The formation energy is relative to hcp Mg, solid Hg and orthorhombic S₈."], "caution": "Some of these results are doubtful; see the notes after them.", "values": {"band_gap_eV": 2.82, "band_gap_with_spin_orbit_eV": null, "gap_type": null, "bowing_at_this_x_eV": null, "end_members_gaps_in_this_structure_eV": {"HgS": 0.39, "MgS": 4.57}, "mixing_energy_meV_per_atom": 3.5, "interaction_parameter_eV_per_shared_site": 0.037, "formation_energy_eV_per_atom": -1.271, "density_g_per_cm3": 3.62, "volume_Å3_per_atom": 23.22, "volume_above_vegards_law_percent": -0.2, "mean_nearest_neighbour_distances_Å": {"Hg–S": 2.55, "Mg–S": 2.44}}, "structure": {"cell": {"a": 5.706}, "sites": [[{"Hg": 0.255, "Mg": 0.745}, "4a", 0, 0, 0], ["S", "4c", 0.25, 0.25, 0.25]], "relaxed_in": "r²SCAN+rVV10", "starting_structure": "one between the relaxed HgS and MgS, both begun in the structure of HgS, which is a measured one from the Crystallography Open Database"}, "ground_state": {"method": "r²SCAN+rVV10", "program": "dft", "energy_above_hull_meV_per_atom": 58}, "notes_on_the_results": {"notes": ["The valence top has only 47% of its weight at Γ, unlike an end member's, so the gap counts as neither direct nor indirect. It may be narrower in a larger cell.", "The gap with spin–orbit coupling has no value, since the valence top's levels lie 0.11 eV apart in this cell, and the coupling moves them differently. Taken as it stands, the coupling's change of −0.07 eV would give 2.75 eV.", "The bowing has no value, since a band edge is unlike the end members'. Taken as they stand, the gaps would give 3.61 eV.", "Among measured and predicted phases the hull is of MgS (Fm-3m) and HgS (P3_221), and lies 54 meV per atom below the end members in this structure, from which the mixing energy is taken.", "The structure is the supercell's average, in HgS's symmetry, and the atoms lie up to 0.17 Å from its sites. A learned potential took the relaxation's first steps, and DFT finished it."]}, "run_times": {"this_property": ["r²SCAN+rVV10 single point, 4 runs (2 atoms): from 3 s (6×6×6 k-mesh, spin-polarised) to 6 s (1,024 k-points, spin-polarised, light settings) on 4 vCPUs (AMD EPYC), summing to 18 s.", "r²SCAN+rVV10 relaxation, 2 runs (2 atoms, 4 steps): 6 s (16×16×16 k-mesh) and 7 s (12×12×12 k-mesh) on 4 vCPUs (AMD EPYC).", "r²SCAN+rVV10 single point with band energies, 3 runs (2 atoms, 1,024 k-points): from 5 s (bands at 145 k-points) to 5 s (bands at 2 k-points) on 4 vCPUs (AMD EPYC), summing to 15 s.", "r²SCAN+rVV10 single point with density of states (2 atoms, 14×14×14 k-mesh): 4 s on 4 vCPUs (AMD EPYC).", "r²SCAN+rVV10+SOC single point with density of states (2 atoms, 14×14×14 k-mesh): 7 s on 16 vCPUs (AMD EPYC).", "r²SCAN+rVV10+SOC single point with band energies, 2 runs (2 atoms, 14×14×14 k-mesh): 7 s (with a search for the band edges over many further k-points) and 8 s (bands at 7 k-points) on 4 vCPUs (AMD EPYC).", "The learned potential PET-MAD, first guess at the structure, which DFT may not use (2 atoms): 10 s on 4 vCPUs (Intel Xeon).", "r²SCAN+rVV10 single point, 5 runs (2 atoms): from 4 s (1,024 k-points) to 11 s (440 k-points) on 4 vCPUs (Intel Xeon), summing to 35 s.", "r²SCAN+rVV10 relaxation, 3 runs (2 atoms): from 5 s (5×5×5 k-mesh, 2 steps) to 7 s (5×5×5 k-mesh, 5 steps) on 4 vCPUs (Intel Xeon), summing to 19 s.", "r²SCAN+rVV10 relaxation (110 atoms, 2×2×2 k-mesh, 4 steps): 1.9 min on 16 vCPUs (Intel Xeon).", "r²SCAN+rVV10 single point with band energies, 4 runs (2 atoms): from 3 s (6×6×6 k-mesh, bands at 9 k-points) to 6 s (55 k-points, bands at 2 k-points) on 4 vCPUs (Intel Xeon), summing to 19 s.", "r²SCAN+rVV10 single point with band energies (110 atoms, 1 k-point, bands at 1 k-point): 23 s on 16 vCPUs (Intel Xeon).", "The learned potential PET-MAD, relaxations of the shaken end members, with the choice of their supercell (110 atoms): 61 s on 4 vCPUs (AMD EPYC).", "HSE06 single point with band energies, 4 runs (2 atoms, bands at 2 k-points): from 5 s (5×5×5 k-mesh) to 16 s (55 k-points) on 16 vCPUs (Intel Xeon), summing to 38 s.", "icet and the learned potential PET-MAD, search for a special quasirandom structure, and its relaxation to start DFT from (110 atoms): 45 s on 4 vCPUs (AMD EPYC).", "r²SCAN+rVV10+SOC single point with band energies, 2 runs (2 atoms, 55 k-points, bands at 2 k-points): 8 to 10 s each on 4 vCPUs (Intel Xeon).", "r²SCAN+rVV10+SOC single point with band energies (110 atoms, 1 k-point, bands at 1 k-point): 1.7 min on 16 vCPUs (Intel Xeon).", "HSE06 single point with unfolded bands (110 atoms, 1 k-point, bands at 1 k-point): 14 min on 32 vCPUs (Intel Xeon).", "Together these used 9.3 vCPU-hours.", "Of these, the runs added for a random alloy's supercell (methods run: r²SCAN+rVV10, a learned potential, HSE06, r²SCAN+rVV10+SOC) used 9.2 vCPU-hours.", "A calculation may also rest on runs that weren't added for it.", "Its runs, timed or not, include those on its pure end members."]}}